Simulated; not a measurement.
{"formula": "Ru2TiSi", "space_group": "Fm-3m", "property": "surface energy and band edges", "of": {"face": "(1 0 0)", "termination": "half a plane of Ru, with TiSi at 1.49 Å beneath it as cut"}, "method": {"name": "r²SCAN on a slab, with HSE06 for the band edges that are marked so", "program": "dft", "known_error": "In our tests on ten faces, ionisation energies were on average 0.4 eV off in HSE06 and 0.8 in r²SCAN, and up to 1.1 and 1.7 too low (MgO), and seven faces' affinities 0.3 and 0.4 eV off on average, and up to 0.9 and 1.2; the surface energy is untested."}, "notes": ["The band edges given are the crystal's own.", "The surface stress is rough: in our test on one face of a metal, it went from 0.8 to 1.9 N/m with the mesh and the thickness.", "The cut leaves half of one plane on each side, and a face that ends in a whole plane can have very different values.", "The cut breaks 22.5 Ru–Ru (2.98 Å), 22.5 Ru–Si (2.58 Å), 22.5 Ru–Ti (2.58 Å) and 11.3 Ti–Si (2.98 Å) bonds per nm², for the two new faces together.", "The slab is bare and stoichiometric. A learned potential (PET-OMat) chose its cut and starting positions, from which r²SCAN relaxed it, with its middle held. A reconstruction may have been missed.", "The remaining notes are on the crystal's structure and ground state.", "In an intermetallic compound, boride, carbide or silicide of a transition metal, the gap in r²SCAN can be too wide as well as too narrow."], "caution": "Some of these results are doubtful; see the notes after them.", "values": {"surface_energy_J_per_m2": 3.09, "ionisation_energy_eV": 3.27, "electron_affinity_eV": 3.17, "ionisation_energy_hse06_eV": 3.15, "electron_affinity_hse06_eV": 2.42, "work_function_eV": 3.47, "gap_at_face_eV": 0.0, "tensile_surface_stress_averaged_over_directions_N_per_m": 3.6, "outer_atoms_move_out_from_slab_middle_A": {"Ru": -0.23}}, "structure": {"cell": {"a": 5.96}, "sites": [["Ru", "8c", 0.25, 0.25, 0.25], ["Ti", "4a", 0, 0, 0], ["Si", "4b", 0.5, 0.5, 0.5]], "relaxed_in": "r²SCAN", "starting_structure": "a calculated one from the Materials Cloud three-dimensional crystals database, as copied in the data set Massive Atomic Diversity", "slab": {"atoms": 56, "thickness_A": 20.9, "surface_cell": {"a": 5.96, "b": 5.96, "gamma": 90.0}}}, "ground_state": {"method": "r²SCAN", "program": "dft", "energy_above_hull_meV_per_atom": 0, "magnetic_order": "none"}, "notes_on_the_results": {"notes": ["The face has states of its own at the Fermi level. Moments or a larger reconstruction could open a gap and lower the energy.", "In the slab's middle the Fermi level lies 0.2 eV under the crystal's gap. In a thick crystal, charge would pass between the face and the inside and bend the bands, so the ionisation energy and the affinity may be too low by about as much.", "The band edges in HSE06 rest on its gap for the crystal, of 0.73 eV. In our tests on eight semiconductors of Ru or Ir, HSE06's gaps were 0.3 eV wider than measured on average, and r²SCAN's were the nearer in six.", "HSE06 was run on a mesh that is coarse for a slab with no gap, so its band edges are less sure.", "Another cut of this face gives 3.23 J/m², as the mean of its two sides."]}, "run_times": {"this_property": ["The learned potential PET-OMat, first guess at the structure, which DFT may not use (4 atoms): 10 s on 4 vCPUs (AMD EPYC).", "The learned potential PET-OMat, screening and relaxations of candidate slabs, 3 runs (at most 128 atoms): from 26 s (1 face) to 60 s (7 faces) on 16 vCPUs (AMD EPYC), summing to 1.9 min.", "r²SCAN relaxation in a fixed cell, 15 runs (cell with vacuum): from 13 s (20 atoms, 81 k-points, 3 steps) to 82 s (56 atoms, 49 k-points, 4 steps) on 16 vCPUs (AMD EPYC), summing to 9.0 min.", "r²SCAN single point, 14 runs: from 16 s (40 atoms, 15 k-points, cell with vacuum) to 1.7 min (56 atoms, 104 k-points, cell with vacuum) on 16 vCPUs (AMD EPYC), summing to 11 min.", "r²SCAN single point, 12 runs: from 8 s (4 atoms, 588 k-points) to 55 s (28 atoms, 49 k-points, cell with vacuum) on 4 vCPUs (AMD EPYC), summing to 6.2 min.", "HSE06 single point with band energies (4 atoms, 7×7×7 k-mesh, bands at 1 k-point): 8 s on 16 vCPUs (AMD EPYC).", "r²SCAN single point with band energies (4 atoms, 7×7×7 k-mesh, bands at 1 k-point): 5 s on 4 vCPUs (AMD EPYC).", "HSE06 single point, 5 runs (cell with vacuum): from 2.2 min (20 atoms, 25 k-points) to 44 min (40 atoms, 16 k-points) on 16 vCPUs (AMD EPYC), summing to 76 min.", "Together these used 27 vCPU-hours.", "These runs were for 5 cuts of its faces together."]}}